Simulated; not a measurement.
{"formula": "Ag3VSe2S2", "space_group": "Cmm2", "property": "electronic permittivity and Born charges", "method": {"name": "HSE06 perturbation theory, with the ions held, on the structure from r²SCAN+rVV10", "program": "dft", "known_error": "In our tests of HSE06 on 19 crystals without moments, the electronic permittivity was typically 2% from the measured one, and at worst 35% too low."}, "notes": ["The indices and the reflectance, at normal incidence, hold well below the gap and above the vibrations, and the polarisability is by Clausius and Mossotti's relation. A single permittivity is a mean over directions, and the single index and the reflectance follow from the mean electronic permittivity. The principal indices are listed lowest first, and the birefringence is their spread.", "Tensors have x along a and y in the plane of a and b, and a Born tensor is that of the atom at its site's listed position, with a row for each direction of the field. An element's sites are numbered in the structure's order.", "The structure's stability wasn't tested in HSE06.", "The remaining notes are on the crystal's structure and ground state.", "r²SCAN+rVV10 puts Cu's and Ag's filled d levels too high, so such a compound's gap is typically 0.6 to 1.1 eV too narrow, and can close."], "caution": "Some of these results are doubtful; see the notes after them.", "structure": {"cell": {"a": 8.184, "b": 8.775, "c": 5.996}, "sites": [["Ag", "2a", 0, 0, 0], ["Ag", "4c", 0.25, 0.25, 0.5033], ["V", "2a", 0, 0, 0.4994], ["Se", "4d", 0.2411, 0, 0.7286], ["S", "4e", 0, 0.2061, 0.2837]], "relaxed_in": "r²SCAN+rVV10", "starting_structure": "a calculated one from the Open Quantum Materials Database"}, "values": {"electronic_permittivity": 5.22, "refractive_index": 2.28, "principal_refractive_indices": [2.27, 2.276, 2.306], "birefringence": 0.037, "reflectance_below_the_gap": 0.153, "electronic_polarisability_Å3_per_formula_unit": 30.0, "electronic_permittivity_tensor": [[5.18, 0, 0], [0, 5.32, 0], [0, 0, 5.15]], "born_charges_e": [{"site": "Ag1", "mean": 0.31, "tensor": [[0.37, 0, 0], [0, 0.3, 0], [0, 0, 0.24]]}, {"site": "Ag2", "mean": 0.31, "tensor": [[0.2, -0.03, 0], [-0.1, 0.39, 0], [0, 0, 0.33]]}, {"site": "V", "mean": 1.96, "tensor": [[1.78, 0, 0], [0, 2.16, 0], [0, 0, 1.93]]}, {"site": "Se", "mean": -0.67, "tensor": [[-1.22, 0, -0.77], [0, -0.17, 0], [-0.79, 0, -0.61]]}, {"site": "S", "mean": -0.77, "tensor": [[-0.06, 0, 0], [0, -1.45, 0.98], [0, 0.92, -0.81]]}]}, "ground_state": {"method": "r²SCAN+rVV10", "program": "dft", "energy_above_hull_meV_per_atom": 102, "magnetic_order": "none"}, "notes_on_the_results": {"notes": ["Where the gap without exact exchange is narrow or closed, as it is here, HSE06's electronic permittivity can be far off."]}, "run_times": {"this_property": ["HSE06 single point (8 atoms, 36 k-points): 17 s on 16 vCPUs (AMD EPYC).", "HSE06 DFPT permittivity and Born charges with their ground state (8 atoms, 36 k-points, further k-points of its own for the field's response): 1.9 min on 16 vCPUs (AMD EPYC).", "Together these used 36 vCPU-minutes."]}}